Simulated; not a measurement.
{"formula": "BaCuSeF", "space_group": "P4/nmm", "property": "point defect", "of": {"defect": "K on Ba's site"}, "method": {"name": "r²SCAN supercell at one k-point, searched from several starting structures in PBEsol, corrected for its size, and set against HSE06's band edges", "program": "VASP 6.6.1, with our DFT code for the band edges and the permittivity, and pydefect 0.10.1 for the correction", "known_error": "Twenty-four acceptors' levels were 0.26 eV from measured ones on average, and mostly too deep; formation energies were 0.5 eV off for Schottky and Frenkel pairs, nearly all in halides, and a like calculation of neutral oxygen vacancies was 0.8 eV off."}, "notes": ["Charges from +1 to −1 were calculated, in a supercell of 64 atoms whose images lie 11.9 Å apart. There, at one mean-value k-point, away from Γ, VASP relaxed six defect structures with PBEsol, and then, with r²SCAN, the best at each charge that the defect held. A relaxation stops, often at its first step in the second functional, once it is predicted to gain under 4 meV more in the first or 8 meV in the second, and that gain is counted. One that runs out of steps may have up to 50 meV left. The size correction (after Kumagai and Oba) uses a static permittivity of 12.3 to 13.3 by axis.", "Only the nearest neighbours are listed, so longer bonds may be left out.", "The remaining notes are on the crystal's structure and ground state.", "r²SCAN puts Cu's and Ag's filled d levels too high, so such a compound's gap is typically 0.6 to 1.1 eV too narrow, and can close."], "caution": "Some of these results are doubtful; see the notes after them.", "structure": {"origin_choice": 2, "cell": {"a": 4.221, "c": 9.17}, "sites": [["Ba", "2c", 0.25, 0.25, 0.3288], ["Cu", "2a", 0.75, 0.25, 0], ["Se", "2c", 0.25, 0.25, 0.8483], ["F", "2b", 0.75, 0.25, 0.5]], "relaxed_in": "r²SCAN", "starting_structure": "a calculated one from the Materials Project"}, "values": {"stable_charges": null, "transition_levels": null, "formation_energy_with_fermi_level_at_valence_band_top_eV": null, "formation_energy_with_fermi_level_in_mid_gap_eV": null}, "ground_state": {"method": "r²SCAN", "program": "our DFT code", "energy_above_hull_meV_per_atom": 0, "magnetic_order": "none"}, "notes_on_the_results": {"notes": ["The band edges are HSE06's, by our DFT code, 2.5 eV apart. Aligned by the mean electrostatic potential, HSE06's valence-band top lies 0.64 eV below r²SCAN's, and its conduction-band bottom 0.16 eV above r²SCAN's, whose gap is 1.75 eV with the supercell's settings. Unless it is said below, a deep level stays put while those edges move, so its depth changes by that edge's shift.", "The defect's levels aren't settled, since at a charge of +1 a run didn't finish or didn't settle.", "The study goes on without counting those runs of the defect, so none of the numbers below is settled. That leaves no calculated state at a charge of +1, though one there may be stable. It may lie far lower, so any formation energy below may be far too high, and any charge beyond those that were calculated is a guess. As the Fermi level rises through the gap, the defect's charge goes from 0 to −1. (0/−1) is shallow: no deeper state of its hole was found, and a hydrogen-like model with a calculated band mass of 1.2 free-electron masses binds it by roughly 0.099 eV.", "At a charge of −1, it has 4 F at 2.66 Å and 4 Se at 3.43 to 3.47 Å, where Ba had 4 F at 2.63 Å and 4 Se at 3.40 Å.", "Formation energy, not settled: −0.50 eV with the Fermi level in mid-gap (0.68 eV at the valence-band top and −1.77 eV at the conduction-band bottom), under the conditions of growth that favour the defect most, with chemical potentials, counted from the elements at 0 K, of −1.93 eV for K and −4.15 eV for Ba, in equilibrium with solid BaF₂ from the Materials Project and solid KCu₂Se₂ from the Materials Project. Where the energy is below zero, the defect would form until it had moved the Fermi level.", "At a charge of +1 at least one starting structure didn't settle, or rearranged the whole cell, and is left out."]}, "run_times": {"this_property": ["Our DFT code, r²SCAN single point (8 atoms, 64 k-points): 8 s on 4 vCPUs (AMD EPYC).", "Our DFT code, HSE06 single point (8 atoms, 64 k-points): 27 s on 16 vCPUs (AMD EPYC).", "Our DFT code, r²SCAN single point with band energies (8 atoms, 128 k-points, bands at 4 k-points): 11 s on 4 vCPUs (AMD EPYC).", "Our DFT code, r²SCAN DFPT Γ-point phonons, permittivity and Born charges with their ground state (8 atoms, 100 k-points, further k-points of its own for the field's response): 45 s on 16 vCPUs (AMD EPYC).", "pydefect, finite-size charge corrections, 4 runs: 2 to 3 s each on 4 vCPUs, summing to 9 s.", "Its runs, timed or not, include those on the perfect crystal, and any on an element, but not those behind its hull of competing phases."]}}